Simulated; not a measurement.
{"series": "The hops that limit the travel of guests with a vacancy of Al in fcc Al", "what_changes": "the guest", "about": "These values are gathered from the members' own records, and the series may have further members that aren't given here. A pair of members is compared in the methods that have both. The methods disagree on it if two put it in opposite orders, each by more than any stated margin, and it's otherwise too close to tell if one is within that margin. Signs are counted likewise. A percentage is null where the mean size is within the margin. Agreement between methods doesn't show that they're right.", "quantities": [{"quantity": "the migration volume, in Å³", "methods_and_checks": ["Plane-wave PAW DFT, from supercells' stresses, with each method on its own lattice. This kind missed its check against measurements. The main methods missed five measured migration volumes, all small and four of them in metals, by 93% of their mean size on average, and one in its sign. PBEsol came within 15% on average of ten activation volumes of diffusion in Cu, Ag, Au and Al, but those are mostly the vacancy's formation. Five interstitials' anisotropies at rest in bcc metals came within 4% on average, though four were measured only as one range. No compound or saddle's anisotropy was checked. The k-mesh suits the barrier and the migration volume, in which its error mostly cancels, but is coarse for each state's own relaxation volume and dipole. "], "members": [{"member": "Ag on a site of Al paired with a vacancy of Al", "note": "The atom that moves most is Al.", "PBEsol": 3.4, "RPBE": 3.5}, {"member": "Au on a site of Al paired with a vacancy of Al", "note": "The atom that moves most is Al."}, {"member": "Cu on a site of Al paired with a vacancy of Al", "note": "The atom that moves most is Cu.", "r²SCAN": 4.6, "RPBE": 4.4}, {"member": "Ge on a site of Al paired with a vacancy of Al", "note": "The atom that moves most is Al.", "PBEsol": 3.3, "RPBE": 3.6}, {"member": "In on a site of Al paired with a vacancy of Al", "note": "The atom that moves most is Al."}, {"member": "Mg on a site of Al paired with a vacancy of Al", "note": "The atom that moves most is Al.", "PBEsol": 3.2, "RPBE": 3.4}, {"member": "Mn on a site of Al paired with a vacancy of Al", "note": "The atom that moves most is Mn.", "PBEsol": 8.1, "r²SCAN": 5.5, "RPBE": 7.4}, {"member": "Mo on a site of Al paired with a vacancy of Al", "note": "The atom that moves most is Mo.", "PBEsol": 2.8, "r²SCAN": 2.2, "RPBE": 3.4}, {"member": "Nb on a site of Al paired with a vacancy of Al", "note": "The atom that moves most is Nb.", "PBEsol": 0.6, "r²SCAN": -0.6, "RPBE": 1.0}, {"member": "Pd on a site of Al paired with a vacancy of Al", "note": "The atom that moves most is Pd.", "PBEsol": 5.2, "r²SCAN": 4.7, "RPBE": 5.4}, {"member": "Pt on a site of Al paired with a vacancy of Al", "note": "The atom that moves most is Pt.", "PBEsol": 8.6, "r²SCAN": 8.0, "RPBE": 9.2}, {"member": "Ru on a site of Al paired with a vacancy of Al", "note": "The atom that moves most is Ru.", "PBEsol": 11.0, "r²SCAN": 7.8, "RPBE": 11.2}, {"member": "Si on a site of Al paired with a vacancy of Al", "note": "The atom that moves most is Al.", "PBEsol": 3.1, "r²SCAN": 3.6, "RPBE": 3.3}, {"member": "Sn on a site of Al paired with a vacancy of Al", "note": "The atom that moves most is Al."}, {"member": "Ta on a site of Al paired with a vacancy of Al", "note": "The atom that moves most is Ta.", "PBEsol": 0.9, "r²SCAN": -0.3, "RPBE": 1.3}, {"member": "W on a site of Al paired with a vacancy of Al", "note": "The atom that moves most is W.", "PBEsol": 3.2, "r²SCAN": 1.6}, {"member": "Zn on a site of Al paired with a vacancy of Al", "note": "The atom that moves most is Al.", "PBEsol": 2.8, "r²SCAN": 3.4, "RPBE": 3.0}, {"member": "Zr on a site of Al paired with a vacancy of Al", "note": "The atom that moves most is Zr.", "PBEsol": -1.0, "r²SCAN": -1.9, "RPBE": -0.8}, {"member": "a vacancy of Al", "note": "The hop is a nearest neighbour's into the vacancy, and no other path was searched.", "PBEsol": 3.3, "RPBE": 3.5}, {"member": "vanadium on a site of Al paired with a vacancy of Al", "note": "The atom that moves most is V.", "PBEsol": 5.3, "r²SCAN": 4.7, "RPBE": 6.5}]}]}